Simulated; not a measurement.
{"formula": "Rh5Zn2GaB2", "space_group": "P4/mbm", "property": "plasma frequency and Fermi velocity", "method": {"name": "r²SCAN", "program": "The DFT code and BoltzTraP2 26.3.1", "known_error": "In our tests on 28 metals, its plasma frequencies missed the measured ones by 13% in the median and were mostly too high, most of all in the magnets Fe and FeSn, at 1.7 and 2.6 times the measured."}, "notes": ["BoltzTraP2 interpolated the bands from 576 irreducible k-points. The sums over the Fermi surface are at 300 K, without spin–orbit coupling. The plasma frequency is Drude's, unscreened. All electrons are taken to have one mean free path λ, which isn't calculated. Correlations that make electrons heavier are left out."], "values": {"plasma_frequency_eV": 4.16, "rms_fermi_velocity_1e5_m_per_s": 5.75, "resistivity_times_mean_free_path_1e-16_ohm_m2": 17.2, "lowest_plasma_frequency_eV": 3.17, "highest_plasma_frequency_eV": 5.64, "resistivity_times_mean_free_path_along_best_axis_1e-16_ohm_m2": 9.29, "resistivity_times_mean_free_path_along_worst_axis_1e-16_ohm_m2": 29.7}, "structure": {"cell": {"a": 9.279, "c": 2.863}, "sites": [["Rh", "2c", 0, 0.5, 0.5], ["Rh", "8j", 0.0743, 0.2131, 0.5], ["Zn", "4g", 0.1758, 0.6758, 0], ["Ga", "2a", 0, 0, 0], ["B", "4g", 0.3727, 0.8727, 0]], "relaxed_in": "r²SCAN", "starting_structure": "a calculated one from the Alexandria database"}, "ground_state": {"method": "r²SCAN", "program": "dft", "energy_above_hull_meV_per_atom": 31, "magnetic_order": "none"}, "notes_on_the_results": {"notes": ["The plasma frequency is 3.17 eV in the ab plane and 5.64 along c, with a root mean square of 4.16. On their own k-mesh, these sums have 0.25 states per eV and atom at the Fermi level.", "The resistivity times λ is 29.7 × 10⁻¹⁶ Ω m² in the ab plane and 9.29 along c, with a harmonic mean of 17.2."]}, "run_times": {"this_property": ["r²SCAN single point with band energies, 7 runs (20 atoms, 180 k-points): from 11 s (bands at 45 k-points) to 87 s (bands at 320 k-points) on 16 vCPUs (Intel Xeon), summing to 5.5 min.", "BoltzTraP2, band interpolation and Boltzmann transport, 4 runs (20 atoms): from 4 s (12 bands, 45 irreducible k-points) to 6 s (13 bands, 576 irreducible k-points) on 4 vCPUs (Intel Xeon), summing to 19 s.", "Together these used 90 vCPU-minutes."]}}